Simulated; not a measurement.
{"formula": "In2GaAs3", "space_group": "I-4m2", "property": "surface energy and band edges", "of": {"face": "(1 0 1)", "terminations": ["As, with Ga at 0.30 Å beneath it as cut", "In, with As at 0.36 Å and In at 1.33 Å beneath it as cut"]}, "method": {"name": "r²SCAN+rVV10 on a slab", "program": "dft"}, "notes": ["The cut breaks 5.2 In–As (2.61 to 2.62 Å) and 2.6 Ga–As (2.49 Å) bonds per nm², for the two new faces together.", "The slab's two sides differ, so its energy and stress are their means, and any pair of numbers is in the order of the terminations.", "The slab is bare and stoichiometric. A learned potential (PET-OMat) chose its cut."], "caution": "Some of these results are doubtful; see the notes after them.", "structure": {"cell": {"a": 4.19, "c": 17.892}, "sites": [["In", "4e", 0, 0, 0.3373], ["Ga", "2a", 0, 0, 0], ["As", "2c", 0, 0.5, 0.25], ["As", "4f", 0, 0.5, 0.5748]], "relaxed_in": "r²SCAN+rVV10", "starting_structure": "a calculated one from the Materials Project", "slab": {"atoms": 36, "thickness_A": 24.5, "surface_cell": {"a": 4.19, "b": 9.42, "gamma": 102.8}}}, "values": {"mean_surface_energy_J_per_m2": null, "ionisation_energy_eV": null, "electron_affinity_eV": null}, "ground_state": {"method": "r²SCAN+rVV10", "program": "dft", "energy_above_hull_meV_per_atom": 21, "magnetic_order": "none"}, "notes_on_the_results": {"notes": ["As cut, the slab seems to have an electric field inside, from a polar cut or from charge that passes between its sides, and it wasn't relaxed. Another termination of this face needn't have one. Such a field tilts a slab's levels, and makes its energy depend on its thickness. So its figures are unreliable, and none is given as a value.", "The remaining notes are on the crystal's structure and ground state.", "In r²SCAN+rVV10, a gap as narrow as this crystal's is often half the real one, or less."], "on_the_method": {"known_error": "None applies, since it gives no value."}}, "run_times": {"this_property": ["The learned potential PET-OMat, first guess at the structure, which DFT may not use (6 atoms): 8 s on 4 vCPUs (AMD EPYC).", "The learned potential PET-OMat, screening and relaxations of candidate slabs, 4 runs (at most 128 atoms): from 27 s (1 face) to 4.8 min (13 faces) on 16 vCPUs (AMD EPYC), summing to 6.8 min.", "r²SCAN+rVV10 relaxation in a fixed cell, 6 runs (cell with vacuum): from 23 s (24 atoms, 16 k-points, 5 steps) to 96 s (48 atoms, 12 k-points, 5 steps) on 16 vCPUs (AMD EPYC), summing to 5.3 min.", "r²SCAN+rVV10 single point, 10 runs (cell with vacuum): from 21 s (30 atoms, 6 k-points) to 2.7 min (36 atoms, 78 k-points) on 16 vCPUs (AMD EPYC), summing to 11 min.", "r²SCAN+rVV10 single point, 8 runs: from 26 s (12 atoms, 100 k-points) to 1.9 min (6 atoms, 1,248 k-points) on 4 vCPUs (AMD EPYC), summing to 5.5 min.", "r²SCAN+rVV10 single point with band energies, 3 runs (cell with vacuum): from 56 s (36 atoms, 25 k-points, bands at 28 k-points) to 2.7 min (48 atoms, 14 k-points, bands at 21 k-points) on 16 vCPUs (AMD EPYC), summing to 6.4 min.", "r²SCAN+rVV10 single point with band energies (6 atoms, 147 k-points, bands at 1 k-point): 11 s on 4 vCPUs (AMD EPYC).", "HSE06 single point (6 atoms, 147 k-points): 13 s on 16 vCPUs (AMD EPYC).", "HSE06 single point with band energies (6 atoms, 147 k-points, bands at 3 k-points): 47 s on 16 vCPUs (Intel Xeon).", "HSE06 single point, 3 runs (cell with vacuum): from 4.2 min (24 atoms, 9 k-points) to 32 min (30 atoms, 6 k-points) on 16 vCPUs (AMD EPYC), summing to 47 min.", "Together these used 21 vCPU-hours.", "These runs were for 5 cuts of its faces together."]}}